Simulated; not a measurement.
{"step": "SiCl3OC(CH3)(CHC(CH3)(O))* → acac* + SiCl3*", "abbreviations": {"acac": "acetylacetonate, C5H7O2"}, "face": "MnP-type RhSi(011)", "about": "Part of a network of reactions for the thermal atomic layer deposition of RhSi on itself. The slab was cut from the crystal at rev-vdW-DF2's lattice (a = 5.570, b = 3.107, c = 6.393 Å), and is 7.0 Å thick, with its lowest 50% of atoms held and Si outermost. In rev-vdW-DF2 it had the lowest surface energy of 38 endings of 9 low-index faces that aren't polar, each in its smallest cell, at chemical potentials midway between those of the film's equilibria with its two neighbouring solids. In rev-vdW-DF2's tests of this slab with Cl, CO and an adatom, a finer k-mesh than the energies' moved an energy of adsorption by up to 0.02 eV (1.2%), and more held layers by 0.05 eV (3.8%), where the percentages are of those energies' mean size. The film is taken to be this form of the crystal, though it may grow in another, or be amorphous.", "method": "Plane-wave PAW DFT in our DFT code. rev-vdW-DF2 made the structures and vibrations, from starts that learned potentials proposed, and r²SCAN+rVV10, optB88-vdW and RPBE are single points on those structures. optB88-vdW is close kin to rev-vdW-DF2, so their agreement shows little, and RPBE has no dispersion, so it binds large fragments too weakly. A star marks what is adsorbed. Each fragment is alone in its cell on a clean face, where a film that grows is crowded and rough. Energies are electronic, with no zero-point energy unless they say so. The slab is Rh48Si48, with its lowest 48 atoms held, in a cell of 1.58 nm² by 25 Å, with a dipole correction. Its k-mesh is 2×2 shifted for structures and 2×2 shifted for energies, which are extrapolated from a Gaussian smearing of 0.2 eV. Each energy had a search for lower electronic states. rev-vdW-DF2's also tested for a magnet, and the other methods have spin only where it found one. Wavenumbers are with the slab held still, so by the reduced mass the stretch of a bond to one of its atoms is too low, by up to about half where that atom is much the lighter. Reactants and products are each at their lowest found, and apart, from runs that aren't among those timed here. For a metal complex that any cycle doses, a whole silane, H2, O2, O3 and N2O, that is only among the forms in which it lands from the gas. Free molecules and solids were relaxed in rev-vdW-DF2 too, in cells and meshes of their own, and each method has one cutoff for them and the slab. Atoms count as bonded within 1.22 times the sum of their covalent radii plus 0.1 Å, and hollows of different stacking aren't told apart.", "search": "The learned potential PET-MAD began 36 scans and 80 guesses with the bonds half made, and refined the lowest, which it also tried at 24 other places. Another learned potential climbed from 32 copies of the lowest tops. DFT tried 2 of the lowest paths, and a lower one may exist. Moves between sites and conformers are taken to be faster than the step. One calculator jumped between all these structures, which is the likely cause of any warning on its trajectory's energy.", "known_errors": ["Against 15 barriers of small molecules on Ru, Rh, Ir and NiAl, derived from measurements (three are those of functionals that match molecular beams, one of them RPBE), the mean absolute error was 0.41 eV (46% of the mean size) in rev-vdW-DF2, 0.50 (55%) in r²SCAN+rVV10, 0.35 (39%) in optB88-vdW and 0.16 (18%) in RPBE. On average rev-vdW-DF2 put the 7 from the gas 0.56 eV (77%) too low, the 5 splittings on the surface 0.29 eV (31%) too low and the 3 recombinations 0.28 eV (22%) too high. In rev-vdW-DF2, 29 differences between them of over 0.2 eV (0.87 on average) were 58% off, and 86% had the right sign. So rev-vdW-DF2 missed our pass mark (0.2 eV and 25%, with differences under 50% off and 85% right in sign). RPBE met it. Trends between faces are barely tested. No measured case had a halogen, a precursor or a large ligand, or was on Mo or a silicide.", "A random 162 steps were searched again on PET-MAD alone, about three times as hard and from another seed. In rev-vdW-DF2 its top was over 0.1 eV lower (about 14% of a typical barrier) in 24, and that much higher in 11. Only 10 of the lower ones were converged saddles that lead to the products, and those were at most 0.5 eV lower.", "As a test of the program alone, VASP made r²SCAN+rVV10 single points on the same structures for 1099 steps of smaller fragments without spin. Its barriers differed from our DFT code's by a mean 0.004 eV (0.6% of their mean size), and by at most 0.03."], "outcome": "The top is a saddle that was converged on DFT's forces, with a negative curvature along its mode. DFT relaxations from its two sides gave the structures before and after it. Those could stop at 0.05 eV/Å, so either may be a shelf and no true minimum.", "top_above_the_reactants_eV": {"rev-vdW-DF2": 1.62, "r²SCAN+rVV10": 1.73, "optB88-vdW": 1.71, "RPBE": 1.82, "range": "0.20 eV, 12% of their mean size (0.11 eV without RPBE)"}, "top_above_the_free_molecule_eV": {"rev-vdW-DF2": -0.49, "r²SCAN+rVV10": -0.67, "optB88-vdW": -0.6, "RPBE": 1.45, "range": "2.12 eV, 264% of their mean size (0.18 eV without RPBE)", "signs": "differ, but only by RPBE's"}, "reaction_energy_eV": {"rev-vdW-DF2": -0.36, "r²SCAN+rVV10": -0.3, "optB88-vdW": -0.16, "RPBE": 0.09, "range": "0.45 eV, 198% of their mean size (0.20 eV without RPBE)", "signs": "differ, but only by RPBE's"}, "rates": {"about": "By transition-state theory, at kT/h over the highest in free energy of the top and the two sides, with no tunnelling, diffusion or count of equivalent paths. Where two fragments meet, a constant is per site, and is to be multiplied by both coverages. The adsorbate's atoms vibrate harmonically on a rigid slab, with imaginary modes and those under 50 cm⁻¹ raised to that, which understates the entropy of what is loosely bound.", "°C": [200, 300, 400], "forward": {"rev-vdW-DF2_zero_point_change_to_the_top_eV": -0.09, "rev-vdW-DF2_prefactor_over_the_top_at_300_°C_per_s": "1.3e+13", "log10_rate_constant_per_s": {"rev-vdW-DF2": [-3.3, -0.4, 1.7], "r²SCAN+rVV10": [-4.5, -1.3, 0.9], "optB88-vdW": [-4.2, -1.1, 1.0], "RPBE": [-5.5, -2.2, 0.2], "range": [2.2, 1.8, 1.5], "range_without_RPBE": [1.2, 0.9, 0.8]}}, "backward": {"rev-vdW-DF2_zero_point_change_to_the_top_eV": -0.05, "rev-vdW-DF2_prefactor_over_the_top_at_300_°C_per_s": "3.8e+13", "log10_rate_constant_per_s": {"rev-vdW-DF2": [-7.1, -3.5, -0.9], "r²SCAN+rVV10": [-7.6, -3.9, -1.2], "optB88-vdW": [-5.9, -2.5, 0.0], "RPBE": [-4.4, -1.2, 1.0], "range": [3.2, 2.7, 2.2], "range_without_RPBE": [1.7, 1.4, 1.2]}}, "from_the_gas": {"about": "Of an ideal gas that is trapped at every collision, and then either leaves or takes this step, on 15 sites a nm².", "collisions_per_site_and_s_at_10_Pa": [5300.0, 4800.0, 4400.0], "log10_chance_per_collision": {"rev-vdW-DF2": [-0.8, -1.6, -2.1], "r²SCAN+rVV10": [0.0, -0.3, -0.8], "optB88-vdW": [-0.1, -0.7, -1.3], "RPBE": [-21.4, -18.6, -16.7], "range": [21.4, 18.3, 15.9], "range_without_RPBE": [0.8, 1.3, 1.3]}}}, "in_rev-vdW-DF2": {"apart": {"SiCl3OC(CH3)(CHC(CH3)(O))*": "O to 1 Si; C to 1 Si", "acac*": "O to 1 Si (×2); C to 1 Rh (×2)", "SiCl3*": "Si to 1 Rh"}, "along_the_path": {"before": {"eV_against_the_top_on_the_structures_mesh": -0.73, "parting_O14–Si15_Å": 1.65, "bonded": "O to 1 Si"}, "top": {"eV_against_the_top_on_the_structures_mesh": 0.0, "parting_O14–Si15_Å": 1.75, "bonded": "O to 1 Si (×2); Si to 1 Rh; Cl to 1 Si"}, "after": {"eV_against_the_top_on_the_structures_mesh": -1.73, "parting_O14–Si15_Å": 3.23, "bonded": "O to 1 Si (×2); Si to 1 Rh; Cl to 1 Si"}}, "at_the_top": {"bonds_to_the_slab_Å": {"O6–Si(s)": [1.76], "O14–Si(s)": [1.91], "Si15–Rh(s)": [3.02], "Cl17–Si(s)": [2.67]}, "own_bonds_Å": {"C1–C5": 1.48, "C5–O6": 1.34, "C5–C7": 1.41, "C7–C9": 1.38, "C9–C10": 1.47, "C9–O14": 1.43, "O14–Si15": 1.75, "Si15–Cl16": 2.1, "Si15–Cl17": 2.13, "Si15–Cl18": 2.07}, "bader_charge_e": -0.97, "bader_charges_e": {"C1": 0.02, "C5": 0.6, "O6": -1.32, "C7": -0.01, "C9": 0.36, "C10": 0.03, "O14": -1.45, "Si15": 2.64, "Cl16": -0.72, "Cl17": -0.7, "Cl18": -0.71}, "work_function_eV": {"clean": 4.84, "with_it": 4.49}, "d_band_centre_of_the_bonded_atoms_when_clean_eV": -2.08, "moment_of_the_cell_μB": 0.47, "largest_move_of_a_slab_atom_Å": 0.19, "wavenumbers_cm-1": "115i 22 35 58 66 74 88 108 115 129 134 173 186 193 207 212 237 260 320 341 378 391 437 451 491 526 538 575 641 760 795 878 944 972 975 999 1061 1199 1267 1331 1341 1361 1389 1395 1406 1433 1508 2765 2890 2937 2967 3034 3048 3053", "structure_Å": "C1 0.00 0.00 2.76; H2 0.40 0.44 3.70; H3 -0.02 0.81 2.02; H4 -1.02 -0.37 2.95; C5 0.91 -1.08 2.31; O6 2.11 -0.69 1.88; C7 0.61 -2.46 2.41; H8 -0.44 -2.77 2.42; C9 1.59 -3.44 2.52; C10 3.02 -3.34 2.84; H11 3.62 -3.36 1.90; H12 3.33 -4.21 3.43; H13 3.25 -2.42 3.38; O14 1.23 -4.68 1.91; Si15 0.77 -6.25 2.50; Cl16 1.04 -5.74 4.52; Cl17 -1.33 -6.60 2.65; Cl18 1.89 -7.98 2.46; Si(s) 2.45 -1.03 0.19; Si(s) 1.10 -4.44 0.02; Rh(s) 0.88 -6.77 -0.47; Si(s) -1.42 -7.03 0.02"}}, "notes": ["SiCl3OC(CH3)(CHC(CH3)(O))* is taken as it lands from the gas, with no full bond from its Si to the slab. A form with one may be much lower, and may be the one in which it lands on another face."], "run_times": ["a search for a fragment's poses with the learned potential PET-MAD (114 atoms): 1,246 s on 16 vCPUs (AMD EPYC).", "a search for a step's saddles with the learned potential PET-MAD (114 atoms): 6,373 s on 16 vCPUs (AMD EPYC).", "rev-vdW-DF2 search for a saddle and its ends in our DFT code, with the learned potential PET-MAD choosing the steps (114 atoms): 1,141 s on 16 vCPUs (AMD EPYC).", "rev-vdW-DF2 relaxation of a slab in our DFT code (96 atoms): 34 s on 16 vCPUs (AMD EPYC).", "rev-vdW-DF2 single point on a slab in our DFT code, with a search for lower electronic states, 3 runs (96 to 114 atoms): 30 to 1,028 s each on 16 vCPUs (AMD EPYC).", "r²SCAN+rVV10 single point on a slab in our DFT code, with a search for lower electronic states, 2 runs (96 to 114 atoms): 138 to 383 s each on 16 vCPUs (AMD EPYC).", "optB88-vdW single point on a slab in our DFT code, with a search for lower electronic states, 2 runs (96 to 114 atoms): 26 to 379 s each on 16 vCPUs (AMD EPYC).", "RPBE single point on a slab in our DFT code, with a search for lower electronic states, 2 runs (96 to 114 atoms): 19 to 227 s each on 16 vCPUs (AMD EPYC).", "searches for saddles and their ends with a learned potential, and not DFT (114 atoms): 12 s on one shared H100.", "rev-vdW-DF2 force constants of an adsorbate by finite differences in our DFT code, 3 runs (114 atoms): 727 to 1,433 s each on 16 vCPUs (AMD EPYC, Intel Xeon)."]}